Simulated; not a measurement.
{"formula": "Ag4Au2Bi3", "space_group": "C2/m", "property": "Mössbauer parameters", "of": {"nucleus": "197Au"}, "method": {"name": "r²SCAN", "program": "dft", "known_error": "Those of linear gold(I) were 11 to 38% too small, and those of square-planar gold(III) up to 1.9 mm/s off, most of all where the measured one is near zero."}, "notes": ["Spin–orbit coupling is left out, which can move the gradients at and beside Au and Bi. In our tests it moved some heavy elements' by next to nothing, and Bi's in Bi₂Se₃ by over half."], "structure": {"cell": {"a": 10.657, "b": 4.578, "c": 8.554, "beta": 105.02}, "sites": [["Ag", "4i", 0.0706, 0, 0.6703], ["Ag", "4i", 0.3041, 0, 0.9455], ["Au", "4i", 0.2638, 0, 0.2659], ["Bi", "2a", 0, 0, 0], ["Bi", "4i", 0.3761, 0, 0.6154]], "relaxed_in": "r²SCAN", "starting_structure": "a calculated one from the Alexandria database"}, "values": {"sites": {"Au": {"isomer_shift_mm_per_s": null, "quadrupole_splitting_mm_per_s": 1.42, "Vzz_1e21_V_per_m2": 13.4, "asymmetry": 0.13, "Vzz_axis": "along a"}}}, "ground_state": {"method": "r²SCAN", "program": "dft", "energy_above_hull_meV_per_atom": 137, "magnetic_order": "none"}, "notes_on_the_results": {"notes": ["The parameters are for atoms at rest. Velocities are for the γ ray of 77.3 keV. The splitting has the sign of eQVzz, for the ground level's tabulated quadrupole moment Q of +547 mb (Stone, IAEA, INDC(NDS)-0833, 2021).", "At Au the isomer shift comes out as +2.38 mm/s.", "By Löwdin's projections in the DFT code, Au's d orbitals hold 9.73 electrons, and dxy + dx²−y² − (dxz + dyz)/2 − dz² is −0.04, with z along the axis of Vzz. These counts move charge from anions to cations, so they compare only between sites with like neighbours, and to about 0.03 electron. A positive imbalance makes Vzz more positive, but uneven p orbitals, which aren't counted, often outweigh it.", "The isomer shift is against a source in Pt, from the density at the nucleus by a straight line that is fitted to the measured shifts of 12 sites. It misses those by nearly a fifth of their range, so the shift isn't given as a value."]}, "run_times": {"this_property": ["r²SCAN single point with electric field gradients (9 atoms, 2,160 k-points): 41 s on 16 vCPUs (Intel Xeon).", "r²SCAN single point with electric field gradients on a coarser k-mesh as a check (9 atoms, 960 k-points): 2.3 min on 4 vCPUs (Intel Xeon).", "r²SCAN single point (9 atoms, 480 k-points): 25 s on 16 vCPUs (Intel Xeon).", "Together these used 27 vCPU-minutes."]}}